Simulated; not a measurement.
{"formula": "C8H14N2O9Sr", "space_group": "C2/c", "property": "electric field gradients and quadrupole couplings", "method": {"name": "r²SCAN+rVV10", "program": "dft", "known_error": "In our tests on 74 crystals, 83 quadrupole couplings of various elements lay typically 10% from the measured ones, and within 25% four times in five, though small ones can be far off."}, "notes": ["The gradients are for atoms at rest. Vzz is the tensor's principal value of largest size. A coupling is the size of eQVzz/h, for the isotope's tabulated quadrupole moment Q (Stone, IAEA, INDC(NDS)-0833, 2021). A site's number counts its element's sites in the structure's order.", "Our tests had no ²H, and no ¹⁴N in a molecule. Where water or a CH₃, NH₃ or NH₄ group turns, a measured coupling is an average, and can be far smaller.", "The remaining notes are on the crystal's structure and ground state.", "The gap in r²SCAN+rVV10 is typically 20 to 30% too narrow, by our tests."], "caution": "Some of these results are doubtful; see the notes after them.", "structure": {"cell": {"a": 23.526, "b": 6.633, "c": 7.964, "beta": 100.95}, "sites": [["Sr", "4e", 0, 0.125, 0.25], ["C", "8f", 0.0912, 0.1765, 0.9411], ["C", "8f", 0.1375, 0.2603, 0.0839], ["C", "8f", 0.2142, 0.4284, 0.9738], ["C", "8f", 0.2267, 0.0767, 0.0717], ["O", "4e", 0, 0.5046, 0.25], ["O", "8f", 0.0406, 0.1687, 0.975], ["O", "8f", 0.0804, 0.2732, 0.4815], ["O", "8f", 0.1037, 0.1191, 0.8033], ["O", "8f", 0.1864, 0.4127, 0.446], ["N", "8f", 0.195, 0.2649, 0.0438], ["H", "8f", 0.011, 0.4066, 0.8474], ["H", "8f", 0.0873, 0.2227, 0.5986], ["H", "8f", 0.1175, 0.329, 0.4655], ["H", "8f", 0.1244, 0.4109, 0.1158], ["H", "8f", 0.1385, 0.1655, 0.1966], ["H", "8f", 0.2014, 0.0453, 0.5005], ["H", "8f", 0.2323, 0.0363, 0.2073]], "relaxed_in": "r²SCAN+rVV10", "starting_structure": "a measured one from the Crystallography Open Database"}, "values": {"sites": {"Sr": {"Vzz_1e21_V_per_m2": 5.01, "asymmetry": 0.75, "isotope": "87Sr", "quadrupole_coupling_size_MHz": 36.9, "highest_NQR_line_MHz": 5.87}, "C1": {"Vzz_1e21_V_per_m2": 4.03, "asymmetry": 0.28}, "C2": {"Vzz_1e21_V_per_m2": 3.29, "asymmetry": 0.32}, "C3": {"Vzz_1e21_V_per_m2": 3.16, "asymmetry": 0.44}, "C4": {"Vzz_1e21_V_per_m2": 2.91, "asymmetry": 0.32}, "O1": {"Vzz_1e21_V_per_m2": -14.5, "asymmetry": 0.8, "isotope": "17O", "quadrupole_coupling_size_MHz": 8.96, "highest_NQR_line_MHz": 2.45}, "O2": {"Vzz_1e21_V_per_m2": -11.9, "asymmetry": 0.7, "isotope": "17O", "quadrupole_coupling_size_MHz": 7.34, "highest_NQR_line_MHz": 2.04}, "O3": {"Vzz_1e21_V_per_m2": -13.6, "asymmetry": 0.81, "isotope": "17O", "quadrupole_coupling_size_MHz": 8.41, "highest_NQR_line_MHz": 2.29}, "O4": {"Vzz_1e21_V_per_m2": -13.1, "asymmetry": 0.41, "isotope": "17O", "quadrupole_coupling_size_MHz": 8.09, "highest_NQR_line_MHz": 2.35}, "O5": {"Vzz_1e21_V_per_m2": -13.5, "asymmetry": 0.54, "isotope": "17O", "quadrupole_coupling_size_MHz": 8.33, "highest_NQR_line_MHz": 2.38}, "N": {"Vzz_1e21_V_per_m2": -8.41, "asymmetry": 0.08, "Vzz_axis": "at 88° to its shortest bond (to C)", "isotope": "14N", "quadrupole_coupling_size_MHz": 4.16, "highest_NQR_line_MHz": 3.21}, "H1": {"Vzz_1e21_V_per_m2": 3.96, "asymmetry": 0.11, "isotope": "2H", "quadrupole_coupling_size_MHz": 0.273, "highest_NQR_line_MHz": 0.213}, "H2": {"Vzz_1e21_V_per_m2": 3.62, "asymmetry": 0.12, "isotope": "2H", "quadrupole_coupling_size_MHz": 0.25, "highest_NQR_line_MHz": 0.195}, "H3": {"Vzz_1e21_V_per_m2": 3.53, "asymmetry": 0.12, "isotope": "2H", "quadrupole_coupling_size_MHz": 0.244, "highest_NQR_line_MHz": 0.19}, "H4": {"Vzz_1e21_V_per_m2": 2.71, "asymmetry": 0.08, "isotope": "2H", "quadrupole_coupling_size_MHz": 0.187, "highest_NQR_line_MHz": 0.144}, "H5": {"Vzz_1e21_V_per_m2": 2.6, "asymmetry": 0.11, "isotope": "2H", "quadrupole_coupling_size_MHz": 0.18, "highest_NQR_line_MHz": 0.14}, "H6": {"Vzz_1e21_V_per_m2": 2.56, "asymmetry": 0.06, "isotope": "2H", "quadrupole_coupling_size_MHz": 0.177, "highest_NQR_line_MHz": 0.135}, "H7": {"Vzz_1e21_V_per_m2": 2.69, "asymmetry": 0.08, "isotope": "2H", "quadrupole_coupling_size_MHz": 0.186, "highest_NQR_line_MHz": 0.143}}}, "ground_state": {"method": "r²SCAN+rVV10", "program": "dft", "energy_above_hull_meV_per_atom": 127, "magnetic_order": "none"}, "notes_on_the_results": {"notes": ["Among the atoms of N, Vzz lies along 2 different directions.", "By Löwdin's projections, N's p orbital along the axis of Vzz holds 1.56 electrons, and the two across it 1.18 each on average. These counts move charge from anions to cations, so they compare only between sites with like neighbours, and to about 0.03 electron. In our tests such counts followed large changes of a gradient, but not always those of about 10%.", "Where the asymmetry is near 1, Vzz's sign and axis say little.", "The remaining notes are on the crystal's structure and ground state.", "Its volume ends 5% smaller than in the measured structure from which it began."]}, "run_times": {"this_property": ["r²SCAN+rVV10 single point with electric field gradients (68 atoms, 72 k-points): 25 s on 16 vCPUs (AMD EPYC).", "r²SCAN+rVV10 single point (68 atoms, 72 k-points): 40 s on 16 vCPUs (AMD EPYC).", "Together these used 17 vCPU-minutes."]}}